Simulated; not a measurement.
{"material": "amorphous SiO₂/largely crystalline HfO₂ with an oxide layer of 75% Tb and 25% Ca", "family": "dipole layers between amorphous silica and largely crystalline hafnia", "design": {"dopant": "Tb", "codopant": "Ca", "share": 25}, "added_cations_1e14_per_cm2": {"Ca": 1.81, "Tb": 5.44}, "method": "Learned potentials made this structure. NEP89 quenched the two films, and PET-MAD relaxed them, and then, with every mass set to 25 u, melted the middle of the stack at 5000 K, held it at 3200 K for 4.5 ps, cooled it to 1400 K in 9 ps and then to 100 K, and relaxed it. r²SCAN in our DFT code at 500 eV (PAW, Γ point, dipole correction) then relaxed it for up to 12 steps, towards 0.12 eV/Å. Atoms tagged 0 stayed where the potentials put them, and those tagged 2 moved as one body. The undoped stacks' and crystalline oxides' values were calculated beforehand in our DFT code, with the same PAW files. A threshold shift is the vacuum step of a blank, which is the same stack with a layer of HfO₂, less this stack's. The learned potential is poor for open 4f shells, so it melted Y in place of Tb, and only the DFT relaxation tells the two apart. There Tb is trivalent, with its 4f electrons held in the core, so their levels are left out of the gap.", "check_against_measurements": {"summary": "This method missed its check against measured shifts twice. At first, against the stack with no layer, only three of La, Al, Y, Mg and Sc had the right sign, where four were asked. The blank was brought in after that, and Ti, Ta, Sr and three lanthanides were tried, the last with Y standing in for them in the melt. Differences between layers were then 0.32 V off (root mean square), where 0.25 was allowed and predicting no change gives 0.44. Against the blank, ten of the 11 shifts were too negative, and two of the three measured as positive weren't reproduced. The most negative shift was about twice the largest reported for it, and for the four new elements with negative measured shifts, differences were no better than predicting none. So the check supports a large change's direction, and not its size. Most measured doses are unknown, and two values are inferred from abstracts. The other elements, and the gap, thickness and energy, are unchecked.", "properties": {"threshold shift": {"bar": "missed, with differences between layers 0.32 V off, where 0.25 was allowed and predicting no change gives 0.44, and two of three measured positive shifts not reproduced", "least_change_taken_as_resolved": "0.75 V"}}}, "limits": "There is no silicon channel, gate metal or fixed charge, and the layer was put at the interface by hand. The potentials have no explicit long-range electrostatics. PET-MAD's energies favour large dipoles more than r²SCAN's do, so it probably exaggerates differences between layers. The slab's free faces can set its gap. The melt's height is fixed by an assumed volume for each oxide, which the added thickness mostly repeats.", "caution": "Some of these results are doubtful; see the notes after them.", "zero_of_the_shifts": "The blank only adds HfO₂ to HfO₂, which should shift nothing, yet its vacuum step lies 0.26 ± 0.05 V from that of the stack with no layer, for an unknown cause. So the zero of these shifts is unsure by about that much, and those from the blank were mostly more negative than the measured ones.", "cells": 127, "threshold_shift_V": {"mean": -0.544, "standard_error": 0.074}, "added_thickness_angstrom": {"mean": 2.446, "standard_error": 0.022}, "slab_gap_r2SCAN_plus_HSE06_opening_eV": {"mean": 4.911, "standard_error": 0.045}, "energy_per_cation_from_crystalline_oxide_eV": {"mean": -0.247, "standard_error": 0.03}, "single_cells_shifts_V": [0.15, -3.7, -0.42, -0.74, 0.47, -0.73, 0.19, -1.08, -0.02, -0.06, 0.03, -0.51, -1.23, -2.11, -0.65, -0.77, -1.75, -1.02, -0.21, -0.17, -1.3, 0.59, -0.46, -0.3, -0.68, -0.42, -0.3, 0.51, -0.28, 0.54, -0.05, -0.63, -0.91, -1.1, 0.19, -0.46, -1.16, 1.0, 0.28, -0.2, -0.53, 0.88, -2.22, -1.31, -2.25, -1.35, 0.32, 0.75, 0.15, -1.44, -1.38, 0.28, 0.1, 0.07, -0.23, -1.19, 0.16, -0.27, -0.29, -0.71, -0.92, -1.31, 0.2, 0.9, -0.52, -0.88, -0.97, -0.17, -2.61, -0.34, -0.05, 0.87, 1.05, -0.22, -0.85, -0.95, -0.37, 0.06, -1.14, -1.86, -1.43, -0.37, -1.46, -1.46, -0.02, -2.22, -0.62, 1.03, -0.5, 0.26, -1.45, -0.01, -0.35, -1.25, 0.43, -1.05, -0.68, 0.1, -1.15, -0.78, -1.87, -0.99, -1.38, 0.76, -0.7, -0.45, 0.93, 0.4, -1.63, -0.18, -0.68, -0.7, -0.52, -0.48, -0.73, -0.65, -1.6, 0.54, -1.21, -1.14, -1.95, -0.07, -1.06, -0.53, 0.72, -0.34, -0.66], "report": "Means over 127 cells, each ± its standard error. Learned potentials melted, quenched and relaxed them, and r²SCAN relaxed their middles further.\nLeft out: 1 because an atom of the melt reached an outer face.\nThreshold shift from the blank: −0.54 ± 0.07 V. Single cells scatter by 0.83 V, with quartiles of −1.09, −0.51 and +0.01 V.\nThat is a dipole of −0.20 ± 0.03 D for each added cation, counted positive where the hafnia's side is positive.\nFrom the stack with no layer, the shift would be −0.28 ± 0.08 V. The check against measurements didn't settle which zero is better.\nFormal ionic charges on the same atoms, with no electronic screening, would give −0.39 ± 0.29 V from the blank.\nIn 4 of the cells, HSE06 at fixed atoms moves the shift by −0.03 ± 0.03 V. That isn't included.\nNo measured shift was compared for Ca.\nNo measured shift was compared for Tb.\nCa: effective coordination number 4.7, with Ca–O bonds of 2.34 Å. Of its oxygens, 59% also bind Si and 45% Hf. Its depths have a standard deviation of 2.2 Å.\nTb: effective coordination number 5.4, with Tb–O bonds of 2.28 Å. Of its oxygens, 47% also bind Si and 59% Hf. Its depths have a standard deviation of 2.0 Å.\nAgainst the stack with no layer, Si–O–Si bridges change by −2.9 ± 0.2 a cell, and oxygens on just one Si by +5.9 ± 0.4. Against the blank, whose HfO₂ itself opens about two bridges, they change by −0.9 ± 0.2 and +1.8 ± 0.4.\nThickness added to the stack with no layer: +2.45 ± 0.02 Å. The melt was held 2.57 Å taller, by an assumed 35.4 Å³ for each added cation with its oxygen, so this thickness mostly repeats an input.\nGap of the whole slab: 4.91 ± 0.05 eV, against 5.09 in the blank. It is r²SCAN's mean of 3.88 eV, plus the 1.03 eV that HSE06 adds in 4 of the cells.\nIn r²SCAN the highest filled state lies 95% on O, with 31% in the two unmelted outer layers. In r²SCAN the lowest empty state lies 48% on O, 41% on Hf, 6% on Si, with 61% in the two unmelted outer layers. A state's shares are as our DFT code divides it among the atoms, and another division would give other shares.\nEnergy to take in a cation from CaO (space group 225, relaxed in r²SCAN in VASP) and Tb₂O₃ (space group 206, relaxed in r²SCAN in VASP): −0.25 ± 0.03 eV. It includes what the fast quench leaves in the glass.\nThe learned potential is poor for open 4f shells, so it melted Y in place of Tb, and only the DFT relaxation tells the two apart. There Tb is trivalent, with its 4f electrons held in the core, so their levels are left out of the gap.\nr²SCAN's root mean square force on the melted atoms was 0.22 eV/Å before it relaxed them. The largest force left in a cell has a median of 0.11 eV/Å, and is at most 1.37.", "notes_on_the_results": {"known_limit": "Where our DFT code holds a lanthanide's 4f shell in the core, it uses pslibrary's PAW files with an added f projector. That projector was set by agreement with VASP, so a repeat in VASP isn't wholly independent. "}, "run_times": ["melt and quench of 2 cells with the learned potential PET-MAD, 64 runs (163 atoms): 2,043 to 5,479 s each on 4 vCPUs (AMD EPYC, Intel Xeon).", "r²SCAN relaxation in our DFT code, 127 runs (163 atoms): 131 to 1,026 s each on 16 vCPUs (AMD EPYC, Intel Xeon).", "HSE06 single point in our DFT code, 4 runs (163 atoms): 568 to 912 s each on 16 vCPUs (AMD EPYC, Intel Xeon)."]}